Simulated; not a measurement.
{"formula": "Ba2PdZn3", "space_group": "Fmmm", "property": "plasma frequency and Fermi velocity", "method": {"name": "r²SCAN", "program": "The DFT code and BoltzTraP2 26.3.1", "known_error": "In our tests on 28 metals, its plasma frequencies missed the measured ones by 13% in the median and were mostly too high, most of all in the magnets Fe and FeSn, at 1.7 and 2.6 times the measured."}, "notes": ["BoltzTraP2 interpolated the bands from 724 irreducible k-points. The sums over the Fermi surface are at 300 K, without spin–orbit coupling. The plasma frequency is Drude's, unscreened. All electrons are taken to have one mean free path λ, which isn't calculated. Correlations that make electrons heavier are left out."], "structure": {"cell": {"a": 9.14, "b": 9.198, "c": 15.636}, "sites": [["Ba", "8f", 0.25, 0.25, 0.25], ["Ba", "8g", 0.2441, 0, 0], ["Pd", "8i", 0, 0, 0.165], ["Zn", "8i", 0, 0, 0.33], ["Zn", "16m", 0, 0.2472, 0.085]], "relaxed_in": "r²SCAN", "starting_structure": "a calculated one from the Alexandria database"}, "values": {"plasma_frequency_eV": 3.81, "rms_fermi_velocity_1e5_m_per_s": 5.31, "resistivity_times_mean_free_path_1e-16_ohm_m2": 19.4, "lowest_plasma_frequency_eV": 3.37, "highest_plasma_frequency_eV": 4.02, "resistivity_times_mean_free_path_along_best_axis_1e-16_ohm_m2": 18.3, "resistivity_times_mean_free_path_along_worst_axis_1e-16_ohm_m2": 21.8}, "ground_state": {"method": "r²SCAN", "program": "dft", "energy_above_hull_meV_per_atom": 39, "magnetic_order": "none"}, "notes_on_the_results": {"notes": ["The plasma frequency is 4.02 eV along c, 3.99 along b and 3.37 along a, with a root mean square of 3.81. On their own k-mesh, these sums have 0.54 states per eV and atom at the Fermi level.", "The resistivity times λ is 18.3 × 10⁻¹⁶ Ω m² along b, 18.4 along c and 21.8 along a, with a harmonic mean of 19.4."]}, "run_times": {"this_property": ["r²SCAN single point with band energies, 7 runs (12 atoms, 147 k-points): from 11 s (bands at 45 k-points) to 42 s (bands at 724 k-points) on 16 vCPUs (AMD EPYC), summing to 3.4 min.", "BoltzTraP2, band interpolation and Boltzmann transport, 4 runs (12 atoms): from 2 s (6 bands, 45 irreducible k-points) to 6 s (7 bands, 724 irreducible k-points) on 4 vCPUs, summing to 16 s.", "Together these used 55 vCPU-minutes."]}}